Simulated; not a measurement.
{"series": "on AlN(10-10), with one NH₂ on each top Al and one H on each top N: first AlL₃ binds at N–H and loses L as HL; and in this step the radical NH₂ replaces the grafted group's L, which leaves as a radical", "what_changes": "the ligand L", "about": "These values are gathered from the members' own records, and the series may have further members that aren't given here. A pair of members is compared in the methods that have both. The methods disagree on it if two put it in opposite orders, each by more than any stated margin, and it's otherwise too close to tell if one is within that margin. Signs are counted likewise. A percentage is null where the mean size is within the margin. Agreement between methods doesn't show that they're right.", "quantities": [{"quantity": "the reaction energy, in eV", "methods_and_checks": ["Plane-wave PAW DFT on slabs in the DFT code, with no zero-point terms. A learned potential proposed the structures, r²SCAN+rVV10 converged them, and any other method is a single point on those. This sort of step hasn't been checked against measurements. Where 17 of our saddles' energies from the gas were set against experiments, mostly for small molecules on silicon and metals, r²SCAN+rVV10 was off by 0.38 eV on average (70% of their mean size), and too low in 16. On the same structures the error was 0.30 eV (55%) in rev-vdW-DF2, 0.28 eV (51%) in RPBE. RPBE has no dispersion term, so can put a state that dispersion binds, as it does a large adsorbed molecule, far too high. The methods' agreement is therefore also counted without it."], "members": [{"member": "Et", "r²SCAN+rVV10": -1.62, "HSE06-D3(BJ)": -1.55, "rev-vdW-DF2": -1.6, "RPBE": -1.71, "ωB97M-V": -1.51}, {"member": "Me", "note": "Its radical was aimed by rule.", "r²SCAN+rVV10": -1.29, "HSE06-D3(BJ)": -1.21, "rev-vdW-DF2": -1.25, "RPBE": -1.16, "ωB97M-V": -1.21}], "agreement": {"margin": 0.03, "all methods but RPBE": {"on_each_member's_sign": {"agree": 2, "disagree": 0}, "on_each_pair's_order": {"agree": 1, "disagree": 0}}, "all methods": {"on_each_member's_sign": {"agree": 2, "disagree": 0}, "on_each_pair's_order": {"agree": 1, "disagree": 0}}, "HSE06-D3(BJ) against r²SCAN+rVV10": {"on_each_member's_sign": {"agree": 2, "disagree": 0}, "on_each_pair's_order": {"agree": 1, "disagree": 0}, "mean_difference": 0.075, "mean_absolute_difference_as_percent_of_the_mean_size": 5.2, "mean_absolute_difference_in_changes_between_members_as_percent_of_their_mean_size": 3.0}, "rev-vdW-DF2 against r²SCAN+rVV10": {"on_each_member's_sign": {"agree": 2, "disagree": 0}, "on_each_pair's_order": {"agree": 1, "disagree": 0}, "mean_difference": 0.03, "mean_absolute_difference_as_percent_of_the_mean_size": 2.1, "mean_absolute_difference_in_changes_between_members_as_percent_of_their_mean_size": 6.1}, "ωB97M-V against r²SCAN+rVV10": {"on_each_member's_sign": {"agree": 2, "disagree": 0}, "on_each_pair's_order": {"agree": 1, "disagree": 0}, "mean_difference": 0.095, "mean_absolute_difference_as_percent_of_the_mean_size": 6.5, "mean_absolute_difference_in_changes_between_members_as_percent_of_their_mean_size": 9.1}, "RPBE against r²SCAN+rVV10": {"on_each_member's_sign": {"agree": 2, "disagree": 0}, "on_each_pair's_order": {"agree": 1, "disagree": 0}, "mean_difference": 0.02, "mean_absolute_difference_as_percent_of_the_mean_size": 7.6, "mean_absolute_difference_in_changes_between_members_as_percent_of_their_mean_size": 66.7}}}]}